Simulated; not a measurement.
{"film": "amorphous InGaZnO₄", "defect": "one added H", "method": "Plane-wave PAW DFT in VASP 6.6.1, with the potentials In_d, Ga_d_GW, Zn, O and H, at 450 eV, in a periodic amorphous cell of about 72 metal atoms, made self-consistent at the one k-point (¼, ¼, ¼). Each run begins with a rough one in PBEsol, which in a charged cell gives a BRMIX warning, as it starts from neutral atoms. Every run is a single point at a structure that r²SCAN relaxed in our DFT code, in a cell that a learned potential had quenched. A defect's structure is a minimum from a search about one site. It needn't be the lowest there, nor its charge the stable one. The cell has one defect for about 100 O, and a uniform background cancels any charge. Its O are matched to the perfect film's by the least movement, which also names any vacant site, and a distance from the defect is from the nearest of that site and its H. r²SCAN and LAK are meta-GGAs, and HSE06 is a screened hybrid. A shift is a core electron's binding energy, as XPS sees it, less its element's mean in the perfect cell. An initial-state shift has no hole, and is that of the depth of r²SCAN's 1s level, for the metals too. A shift with the hole comes from the cost in total energy of taking an electron from one atom's O 1s, In 3d, Ga 2p or Zn 2p shell and out of the cell, while the valence electrons relax, without spin, and the atoms and the other core electrons are held. That cost less the 1s level's depth is set against its mean over eight O, or two atoms of that metal, drawn at random from the perfect cell, and the difference is added to the initial-state shift. A defect's cell is aligned with the perfect one on the levels of the half of the atoms that lie furthest from the defect. The atoms described are any hydroxyl's O, the nearest metal to any H on metal and, where electrons are trapped, the nearby metal or pair of metals whose spheres gain most s electrons in r²SCAN. Beside an H, those must also match the metals that hold the electrons in our DFT code. If that leaves no O or no metal, the most changed one is added, which is that within 4 Å whose 1s level the defect moves most, up or down. In, Ga and Zn count as bonded to O within 2.65, 2.35 and 2.5 Å, and to H within 2.45, 2.2 and 2.25, and H to O within 1.3.", "film's_making": "The film is modelled by 8 cubic, periodic and stoichiometric cells of 168 atoms, with no surface and no hydrogen of their own. A learned potential cooled each from a melt, at 10 K/ps from 1,900 to 700 K, at no pressure. r²SCAN relaxed the cells to zero pressure, though a cube keeps a shear stress of about 1 GPa, and aged them: it put a vacancy (neutral, and +2) or a proton at each O, or a hydride beside each metal atom, relaxed, undid that and relaxed again, and kept any form that was over 0.04 eV lower with no O–O or metal–metal bond. A wider search can still find lower ones. A sputtered or ALD film isn't made so, and its structure may differ.", "known_errors": "An initial-state shift can have the wrong sign beside a defect: in our first 450 or so defects, r²SCAN's hole added 0.4 to 1.0 eV at a hydroxyl, and took 0.3 to 1.0 eV from a metal with trapped electrons, 0.2 ± 0.1 from a hydride's metal and 0.1 ± 0.2 from an O beside a vacancy. Beside a charged defect that was alone, with no free carriers, the shifts would be roughly 0.2 eV higher for each positive charge and lower for each negative one, which can be 100% of them, and that isn't added. The few drawn atoms leave the zero of the shifts with a hole unsure by about 0.04 eV, or 8% of a shift of 0.5 eV. In five defects' cells, a cutoff of 600 eV or four k-points moved r²SCAN's shifts by at most 0.01 eV, or 2% of their mean size. Between gases, such shifts were within about 5% of those of PySCF with all electrons, though each metal had only two or three gases. No larger cell was tried, and no second code has repeated a film.", "lab_check": "Against hydroxyls' measured O 1s shifts in eight crystalline hydroxides and oxyhydroxides, r²SCAN's were 14% (0.16 eV) off on average, mostly too small, which passes our bar of 25%. LAK's and HSE06's were 12% off. In amorphous InGaZnO₄, ZnGa₂O₄ and ZnAl₂O₄, seven separations of O 1s from a metal's line, less the same in that metal's own oxide, were 92% (0.23 eV) off in r²SCAN, which misses that bar, though the sources themselves scatter by 0.1 to 0.3 eV. The shifts of metal–metal bonds in GaSe and InSe had the right sign and were 33% too small, but are too few for a test. No shift at a vacancy or a hydride was checked.", "series": "XPS shifts: added H atoms in amorphous InGaZnO₄", "cell": {"name": "cell 8, site 93", "atoms_with_no_defect": "In24 Ga24 Zn24 O96", "side_Å": 12.92, "film's_density_g/cm³": 5.84}, "charge": "−1", "hydrogen_is": "a hydroxyl", "atoms_within_4_Å_of_the_defect_or_described_below,_by_their_numbers_in_this_cell,_xyz_in_Å": "H 168: 0.00 0.00 0.00; O 127: -0.57 0.69 -0.46; O 124: 1.18 -0.84 0.42; Ga 24: 0.62 1.29 -1.73; Ga 33: 0.85 -0.36 2.31; Ga 30: -2.56 0.43 -0.60; O 144: -0.28 1.08 2.51; Zn 70: 0.55 -2.69 0.23; O 106: -2.53 -0.53 1.04; O 119: 2.26 1.72 -0.85; O 99: 0.96 -0.14 -2.82; In 16: 3.01 0.07 0.21; Zn 68: -2.14 1.18 2.00; O 73: 0.35 -2.20 2.35; O 83: 2.45 0.68 2.24; O 167: -2.19 1.33 -2.22; O 93: -2.39 -1.43 -2.00; In 1: -0.50 -1.63 -3.09; O 75: -0.26 -3.15 -1.63; O 86: -2.94 2.06 0.41; Ga 45: 0.33 2.85 2.32; O 151: 0.08 2.84 -2.56; In 11: 0.76 4.55 -0.06", "about_this_form": ["A wider search in r²SCAN has since found a lower form at this site and charge.", "Its H is bonded as at charge +1, and metals nearby trap the two further electrons. Except in Ga-rich films with no In, such forms nearly always lie over their site's form at +1 in HSE06, even with the Fermi level at the conduction edge.", "The film doesn't go back once this defect is undone, so its changes include a lasting rearrangement."], "atoms": [{"line": "O 1s of atom 127", "is": "a hydroxyl's O", "neighbours_(and_how_many_O_each_metal_has)": "Ga at 1.85 Å (4 O), Ga at 2.01 Å (6 O); H at 1.006 Å", "from_the_defect_Å": 1.01, "in_the_perfect_film": "Ga at 1.79 Å (4 O), In at 2.02 Å (5 O)", "moved_from_there_Å": 3.48, "initial-state_shift_in_r²SCAN_eV": -0.41, "of_which_the_change_from_the_perfect_film_eV": 0.63, "shift_with_the_hole_eV": {"r²SCAN": 0.23, "LAK": 0.31, "HSE06": 0.18}}, {"line": "In 3d of atom 11", "is": "a metal with a share of the trapped electrons", "neighbours": "O at 2.13, 2.15 and 2.18 Å; nearest metal Ga at 2.95 Å", "from_the_defect_Å": 4.61, "in_the_perfect_film": "O at 2.02, 2.10, 2.10, 2.10 and 2.40 Å; nearest metal Ga at 3.17 Å", "moved_from_there_Å": 0.48, "s_electrons_gained_in_r²SCAN": 0.13, "initial-state_shift_in_r²SCAN_eV": 0.19, "of_which_the_change_from_the_perfect_film_eV": 0.54, "shift_with_the_hole_eV": {"r²SCAN": -0.34, "LAK": -0.36, "HSE06": -0.37}}, {"line": "Ga 2p of atom 45", "is": "a metal with a share of the trapped electrons", "neighbours": "O at 1.87, 1.88 and 1.93 Å; nearest metal In at 2.95 Å", "from_the_defect_Å": 3.69, "in_the_perfect_film": "O at 1.79, 1.84, 1.86 and 1.90 Å; nearest metal Zn at 3.03 Å", "moved_from_there_Å": 0.22, "s_electrons_gained_in_r²SCAN": 0.06, "initial-state_shift_in_r²SCAN_eV": 0.03, "of_which_the_change_from_the_perfect_film_eV": 0.59, "shift_with_the_hole_eV": {"r²SCAN": -0.54, "LAK": -0.6, "HSE06": -0.53}}], "other_atoms_within_4_Å": {"columns": "the atom (and its neighbours), its distance from the defect in Å, its initial-state shift in r²SCAN, and the change in that from the perfect film, in eV", "rows": ["O 124 (InGaZn, was InGa2) 1.50 -0.84 -0.68", "Ga 24 (4 O) 2.25 -0.27 -0.48", "Ga 33 (5 O, was 4 O) 2.49 -0.40 -0.12", "Ga 30 (6 O, was 5 O) 2.66 -0.64 -0.55", "O 144 (Ga2Zn) 2.74 -0.39 -0.24", "Zn 70 (5 O, was 4 O) 2.75 -0.92 -0.63", "O 106 (InGaZn) 2.78 -0.92 -0.53", "O 119 (InGa2) 2.96 0.01 0.10", "O 99 (In2Ga) 2.99 -0.44 0.05", "In 16 (5 O) 3.02 -0.35 -0.28", "Zn 68 (5 O, was 4 O) 3.16 -0.80 -0.29", "O 73 (GaZn3) 3.24 -0.56 -0.91", "O 83 (InGaZn) 3.39 -0.90 -0.33", "O 167 (InGa2) 3.39 -0.76 -0.96", "O 93 (In3Ga) 3.43 0.10 -0.14", "In 1 (6 O) 3.53 -0.28 -0.07", "O 75 (In2Zn2) 3.55 -0.79 -0.27", "O 86 (Ga2Zn) 3.61 -0.97 -0.38", "O 151 (In2Ga, was In3Ga) 3.82 -0.28 -0.57"]}, "initial-state_shifts_in_r²SCAN_of_the_cell's_95_O_other_than_a_hydroxyl's": {"mean_change_from_the_perfect_film_of_the_12_within_4_Å_eV": -0.4, "greatest_eV": {"here": 0.82, "at_the_same_sites_in_the_perfect_film": 0.99}, "number_over_+0.8_eV": {"here": 1, "at_the_same_sites_in_the_perfect_film": 1}}, "rough_addition_to_the_shifts_beside_the_defect_if_it_were_alone,_with_no_background_or_free_carriers,_as_a_point_charge_in_the_film's_calculated_static_permittivity_eV": -0.2, "mean_seconds_for_one_hole_on_16_vCPUs,_with_the_last_two_starting_from_r²SCAN's_orbitals": {"the start in PBEsol": 233, "r²SCAN": 384, "LAK": 522, "HSE06": 2653}, "run_times": ["r²SCAN ground state, with core levels and field gradients, in VASP, 2 runs (168 to 169 atoms): 492 to 610 s each on 16 vCPUs (AMD EPYC, Intel Xeon).", "single points with a core hole in r²SCAN, then LAK, then HSE06, in VASP, 3 runs (169 atoms): 3,099 to 4,367 s each on 16 vCPUs (AMD EPYC).", "LAK ground state, with core levels and field gradients, in VASP (169 atoms): 905 s on 16 vCPUs (AMD EPYC).", "HSE06 ground state, with core levels and field gradients, in VASP (169 atoms): 3,115 s on 16 vCPUs (AMD EPYC)."]}